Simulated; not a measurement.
{"formula": "Al2Mo3O12", "space_group": "Pbcn", "property": "point defect", "of": {"defect": "F on O's site", "site": ["O", "8d", 0.2439, 0.1802, 0.4929]}, "method": {"name": "r²SCAN supercell at one k-point, searched from several starting structures in PBEsol, corrected for its size, and set against HSE06's band edges", "program": "VASP 6.6.1, with our DFT code for the band edges and the permittivity, our DFT code for the search for higher spins, and pydefect 0.10.1 for the correction", "known_error": "Twenty donors' levels were 0.15 eV from measured ones on average, but the seven deeper than 0.1 eV were 0.4 off and the worst 1.4; formation energies were 0.5 eV off for Schottky and Frenkel pairs, nearly all in halides, and a like calculation of neutral oxygen vacancies was 0.8 eV off."}, "notes": ["The remaining notes are on the crystal's structure and ground state.", "In a wide-gap oxide of Ti, V, Nb, Ta, Mo or W, the gap in r²SCAN is typically 0 to 15% below the measured edge of absorption, by our tests."], "caution": "Some of these results are doubtful; see the notes after them.", "values": {"host_band_gap_eV": 5.28, "stable_charges": [1, 0], "further_charges_may_be_stable": true, "transition_levels": [{"charges": "+1/0", "above_valence_band_eV": 3.67, "below_conduction_band_eV": 1.62}], "formation_energy_with_fermi_level_at_valence_band_top_eV": {"+1": -1.85, "0": 1.82}, "formation_energy_with_fermi_level_in_mid_gap_eV": 0.79, "growth_for_these_energies": {"favours_the_defect": "most", "chemical_potentials_from_elements_at_0_K_eV": {"F": -3.43, "O": -2.06}, "in_equilibrium_with": ["solid Al₂O₃ from the Materials Project", "solid AlF₃ from the Materials Project", "solid Mo₄O₁₁ from OQMD"]}, "unpaired_electrons": {"+1": 0, "0": 1}, "capture_of_a_carrier": {"charge_before": 0, "captures": "hole", "zero_phonon_line_eV": 3.67, "relaxation_energy_eV": 1.42, "mean_phonon_energy_meV": 68, "huang_rhys_factor": 20.7, "classical_barrier_to_nonradiative_capture_eV": 0.89, "emission_peak_if_radiative_eV": 2.25, "emission_width_at_300_K_eV": 0.79}}, "structure": {"cell": {"a": 12.541, "b": 9.048, "c": 9.13}, "sites": [["Al", "8d", 0.1195, 0.2502, 0.0356], ["Mo", "4c", 0, 0.5242, 0.25], ["Mo", "8d", 0.1452, 0.1019, 0.3799], ["O", "8d", 0.0208, 0.1796, 0.4239], ["O", "8d", 0.0628, 0.3652, 0.8825], ["O", "8d", 0.0965, 0.4102, 0.1667], ["O", "8d", 0.1401, 0.0906, 0.9069], ["O", "8d", 0.1722, 0.1365, 0.1935], ["O", "8d", 0.2439, 0.1802, 0.4929]], "relaxed_in": "r²SCAN", "starting_structure": "a calculated one from the Materials Project"}, "ground_state": {"method": "r²SCAN", "program": "our DFT code", "energy_above_hull_meV_per_atom": 0, "magnetic_order": "none"}, "notes_on_the_results": {"notes": ["Charges from +1 to −1 were calculated, in a supercell of 68 atoms whose images lie 9.0 Å apart. There, at one mean-value k-point, away from Γ, VASP relaxed twelve defect structures with PBEsol, and then, with r²SCAN, the best at each charge that the defect held. A relaxation stops, often at its first step in the second functional, once it is predicted to gain under 4 meV more in the first or 8 meV in the second, and that gain is counted. One that runs out of steps may have up to 50 meV left. The size correction (after Kumagai and Oba) uses a static permittivity of 6.3 to 6.7 by axis. Of three sites it is on the one that is lowest at a charge of +1, by 0.00 and 0.15 eV in PBEsol. Its other charges were started only there, and on another site its levels may differ. Of the six sites that O has, only three were calculated.", "Aligned by the mean electrostatic potential, HSE06's valence-band top lies 0.72 eV below r²SCAN's, and its conduction-band bottom 0.35 eV above r²SCAN's, whose gap is 4.21 eV with the supercell's settings. Unless it is said below, a deep level stays put while those edges move, so its depth changes by that edge's shift.", "At a charge of +1, it has 1 Mo at 1.90 Å and 1 Al at 1.99 Å, where O had 1 Mo at 1.76 Å and 1 Al at 1.87 Å. At a charge of 0, with one unpaired electron and 85% of the atoms' spin on one Mo, it has 1 Al at 1.88 Å and 1 Mo at 2.01 Å, where O had 1 Mo at 1.76 Å and 1 Al at 1.87 Å, and lies 0.4 Å off the site. At a charge of −1, with two unpaired electrons and 67% of the atoms' spin on one Mo, it has 1 Al at 1.85 Å and 1 Mo at 2.05 Å, where O had 1 Mo at 1.76 Å and 1 Al at 1.87 Å, and lies 0.3 Å off the site.", "Where a closed shell's last filled and first empty orbitals lay close in energy and were at least partly localised, our DFT code relaxed it in r²SCAN both without spin and as a triplet. For the charge of −1, where they lay 0.22 eV apart, the triplet was then relaxed in VASP too, and there it lies 0.14 eV lower than the closed shell, and so takes its place. So the spin at −1 is unsure in r²SCAN. No state with opposed spins and no net moment was sought.", "At a charge of 0 the defect can capture a hole from the valence-band top, which frees 3.67 eV. The atoms then move, by 4.5 amu^½ Å in mass-weighted distance, and give 1.42 eV to phonons, so the emission peaks at 2.25 eV. Of that relaxation, 0.30 eV is the correction for the cell's size, mostly for the ions' polarisation beyond it. The motion and its forces are only those within the cell. By the forces that set off that motion, the phonons' mean energy is 68 meV, and so the Huang–Rhys factor is 21. That makes the band 0.73 eV wide at half its height in the cold, and 0.79 eV at 300 K. The two states' parabolas cross 0.89 eV up, which is the classical barrier to capture without light. Any error in HSE06's gap passes into these energies. Stiff modes rule the phonons' mean energy, so the Huang–Rhys factor is a lower bound. The hole is taken from its band's edge, though by this method it first traps itself in this crystal, by 0.45 eV, which would lower the zero-phonon line by as much. In our tests in GaN, this method's emission peaks were 0.15 to 0.9 eV too low.", "At a charge of −1, but for the move of the conduction-band bottom to HSE06's, electrons are bound hardly more deeply than in the perfect crystal, if at all, and may lie on the host. So that charge isn't counted. Whether a charge more negative than 0 is stable isn't known, since that turns on an energy that this method can't give.", "These numbers aren't settled, and are only for information. With the Fermi level at the valence-band top, the formation energy came out at 6.85 eV at a charge of −1. Counted from the valence-band top, the runs put the level (0/−1) at 5.03 eV.", "F₂ and O₂ are taken as no richer than at 1000 K and 1 bar, and all else is at 0 K. With the Fermi level less than 1.85 eV above the valence-band top its energy is below zero, so it would form until it had pushed the Fermi level back.", "Each charge's spin was chosen in PBEsol, unless a triplet was run as above, and at a k-point that splits degenerate levels, so a higher one may be the true one. Only the nearest neighbours are listed, so longer bonds may be left out. In such a compound of Mo, HSE06's gap may be too wide as well as too narrow, and the levels' depths err with it. The edges' error also passes into the formation energies of charged states, and of those with a shallow or localised carrier."]}, "run_times": {"this_property": ["Our DFT code, r²SCAN single point (68 atoms, 8 k-points): 30 s on 4 vCPUs (Intel Xeon).", "Our DFT code, HSE06 single point with band energies (68 atoms, 4 k-points, bands at 2 k-points): 4.0 min on 32 vCPUs (AMD EPYC).", "Our DFT code, r²SCAN single point with band energies (68 atoms, 24 k-points, bands at 4 k-points): 24 s on 16 vCPUs (AMD EPYC).", "Our DFT code, r²SCAN DFPT Γ-point phonons, permittivity and Born charges with their ground state (68 atoms, 8 k-points, further k-points of its own for the field's response): 5.5 min on 16 vCPUs (AMD EPYC).", "pydefect, finite-size charge corrections, 15 runs: 2 to 6 s each on 4 vCPUs, summing to 47 s.", "Our DFT code, r²SCAN relaxation of a supercell's atoms, to compare its spins, 2 runs (68 atoms, 1 k-point): 2.8 min (4 steps) and 11 min (spin-polarised, 7 steps) on 4 vCPUs (Intel Xeon).", "Its runs, timed or not, include those on the perfect crystal, and any on an element, but not those behind its hull of competing phases."]}}